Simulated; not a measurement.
{"material": "amorphous Ge₃₂Te₄₀Se₂₈", "family": "selector and phase-change alloys", "design": {"base": "Ge", "second": "Te", "second_percent": 40, "third": "Se", "third_percent": 28, "fourth": null, "fourth_percent": 0}, "nominal_atomic_percent": {"Ge": 32.0, "Se": 28.0, "Te": 40.0}, "method": "One cell of this glass, which learned potentials quenched from the melt and DFT then relaxed. One cell's values scatter about the glass's. The melts were cooled under a load, which was chosen to bring six trial glasses near their measured densities. So fast a quench leaves more disorder than a real glass has, and the composition may really crystallise or unmix. VASP then calculated the cells in r²SCAN+rVV10 at one k-point, without spin. A cell counts as relaxed if no force is over 0.15 eV/Å. A learned potential proposes how the ions follow a strain or a field, and directions in which it slides are pinned. That can leave one cell's modulus a fifth too high. The moduli are Voigt's averages, an upper bound. Neighbours are counted within 0.4 Å of the sum of their covalent radii but not across four-membered rings, and their means are over the atoms. The mean bond length averages each kind of bond's median. The formation energy is from the elements' crystals and molecules, whose runs had their own cutoff and k-meshes, with no correction. The electrons' responses are plain r²SCAN's. The spectrum is of independent electrons on a finer mesh, with the empty bands raised by HSE06's shift. Tauc's line is fitted where α is 100,000 to 400,000 per cm. The index is at 1550 nm, from that spectrum alone. The index leaves out the defects' absorption, below the Tauc gap or under 0.25 eV in r²SCAN. A nearly gapless cell's index can be a fifth from the others'.", "check_against_measurements": {"summary": "Against measurements on chalcogenide films and glasses, this method's mean error, and its root-mean-square error in a change, were: density 3% low and 4% (32 cases, and 1 with no value); Young's modulus 14% low and 20% (32 cases); index 7% high and 11% (18 cases); dielectric constant κ 4% high and 24% (8 cases, and 2 with no value); Tauc gap 22% low and 29% (27 cases). Over amorphous materials of all sorts, they were 1% high and 2% for 50 bond lengths, and 1% high and 13% for 53 coordination numbers. Between like materials the Tauc gap did no better than predicting no change. There were too few cases to judge dielectric constant κ. No formation energy or thermal conductivity was compared.", "properties": {"density": {"bar": "met", "least_change_taken_as_resolved": "10%"}, "Young's modulus": {"bar": "missed, with an error in a change of 20%, against a bar of 13% and 44% for predicting no change", "least_change_taken_as_resolved": "22%"}, "refractive index": {"bar": "missed, with an error in a change of 11%, against a bar of 3.5% and 22% for predicting no change", "least_change_taken_as_resolved": "13%"}, "mean bond length": {"bar": "missed, with an error in a change of 2.7% among films, against a bar of 2% and 22% for predicting no change", "least_change_taken_as_resolved": "4%"}, "mean coordination number": {"bar": "missed, with an error in a change of 13% (15% among films), against a bar of 10% and 69% for predicting no change", "least_change_taken_as_resolved": "17%"}}, "failed": {"Tauc gap, between like materials": "an error in a change of 29%, against a bar of 9% and 24% for predicting no change"}}, "atoms_in_the_cell": {"Ge": 32, "Se": 28, "Te": 40}, "density_g_per_cm3": 4.946, "youngs_modulus_gpa": 17.243, "mean_coordination": 2.68, "mean_bond_length_angstrom": 2.555, "formation_energy_ev_per_atom": -0.039, "bulk_modulus_gpa": 13.985, "shear_modulus_gpa": 6.66, "failures": [], "structure_from_the_learned_potential": {"cubic_cell_side_angstrom": 14.718, "positions_angstrom": {"Ge": [[5.896, 10.94, 7.581], [1.652, 3.158, 11.458], [3.833, 13.847, 8.464], [7.583, 8.367, 0.021], [2.805, 10.64, 7.973], [14.538, 7.873, 8.065], [7.645, 14.56, 4.666], [9.963, 11.417, 0.513], [11.588, 10.807, 8.684], [4.763, 11.085, 11.088], [4.075, 6.815, 6.436], [0.851, 0.938, 14.193], [9.842, 8.427, 8.899], [10.265, 12.215, 3.786], [13.548, 7.073, 1.498], [13.365, 4.393, 3.949], [11.564, 11.439, 12.488], [9.811, 4.247, 4.962], [8.145, 4.876, 2.097], [2.316, 5.821, 9.849], [8.923, 2.687, 12.779], [10.834, 5.343, 14.568], [14.563, 0.854, 3.748], [13.57, 12.848, 10.251], [7.399, 4.487, 13.369], [5.891, 2.338, 11.043], [3.58, 11.564, 14.281], [3.718, 0.824, 3.685], [1.33, 8.429, 4.712], [4.302, 6.999, 2.953], [4.091, 8.574, 14.509], [9.04, 0.754, 9.573]], "Se": [[5.831, 7.795, 13.135], [11.303, 9.097, 7.069], [1.759, 12.594, 0.662], [11.52, 13.529, 11.422], [4.583, 9.139, 8.479], [9.357, 10.39, 2.584], [7.196, 1.026, 12.601], [11.168, 6.776, 1.71], [3.615, 8.96, 4.233], [12.634, 12.712, 7.956], [12.786, 5.29, 13.191], [2.973, 6.854, 0.993], [6.027, 4.693, 11.478], [6.308, 12.763, 3.682], [9.378, 10.703, 9.552], [10.311, 3.822, 7.21], [4.882, 12.875, 12.854], [2.571, 9.715, 13.086], [0.159, 2.885, 5.02], [1.651, 8.079, 9.735], [8.879, 6.422, 13.487], [14.474, 2.412, 12.69], [4.038, 12.097, 6.451], [2.536, 11.998, 9.923], [14.611, 5.023, 2.009], [11.378, 3.214, 3.454], [4.929, 10.361, 1.126], [7.731, 3.56, 4.145]], "Te": [[6.04, 3.978, 0.744], [3.305, 1.784, 14.586], [7.653, 9.969, 5.94], [1.166, 14.643, 7.415], [10.4, 2.812, 10.714], [5.385, 14.414, 2.001], [10.313, 2.794, 0.285], [6.469, 12.648, 9.416], [11.45, 7.45, 10.699], [12.577, 14.558, 5.087], [0.57, 10.219, 6.584], [3.45, 1.215, 11.239], [10.025, 6.827, 4.966], [9.115, 12.658, 6.104], [4.389, 4.962, 8.46], [13.009, 9.825, 10.785], [1.167, 6.258, 6.215], [2.565, 5.367, 12.382], [12.803, 6.424, 5.484], [0.477, 4.004, 9.235], [7.774, 6.86, 8.881], [0.818, 13.306, 13.084], [2.749, 2.489, 7.464], [6.863, 7.442, 2.628], [4.908, 1.271, 6.017], [6.828, 2.075, 8.678], [8.636, 13.668, 0.371], [9.823, 14.594, 2.672], [2.653, 2.794, 2.347], [13.93, 7.508, 13.689], [12.536, 11.638, 0.193], [9.2, 10.42, 12.961], [0.01, 0.499, 9.895], [12.851, 12.003, 4.017], [4.178, 4.954, 4.476], [10.117, 1.275, 7.132], [13.708, 0.993, 1.321], [6.96, 7.106, 6.236], [14.558, 9.18, 2.647], [1.762, 13.855, 4.163]]}}, "structure_relaxed_by_dft": {"cubic_cell_side_angstrom": 14.792, "positions_angstrom": {"Ge": [[5.845, 11.009, 7.646], [1.725, 3.097, 11.5], [3.795, 13.988, 8.337], [7.755, 8.236, 14.729], [2.744, 10.771, 7.99], [14.513, 7.833, 8.074], [7.516, 14.598, 4.616], [10.102, 11.305, 0.689], [11.534, 11.04, 8.744], [4.728, 11.243, 11.043], [4.072, 6.929, 6.585], [0.957, 0.877, 14.273], [9.994, 8.55, 9.061], [10.211, 12.305, 3.962], [13.603, 7.074, 1.482], [13.413, 4.41, 3.955], [11.682, 11.576, 12.712], [9.841, 4.372, 4.933], [8.215, 4.967, 2.066], [2.233, 5.811, 9.848], [9.068, 2.613, 12.699], [11.003, 5.357, 14.39], [14.618, 0.904, 3.706], [13.394, 13.125, 10.366], [7.522, 4.384, 13.341], [5.949, 2.252, 11.07], [3.701, 11.561, 14.306], [3.756, 0.727, 3.653], [1.323, 8.438, 4.784], [4.359, 7.11, 3.028], [4.226, 8.559, 14.592], [9.082, 0.704, 9.437]], "Se": [[5.93, 7.7, 13.215], [11.272, 9.323, 7.12], [1.834, 12.507, 0.632], [11.565, 13.782, 11.844], [4.472, 9.22, 8.524], [9.437, 10.377, 2.791], [7.336, 0.935, 12.58], [11.219, 6.69, 1.566], [3.565, 9.087, 4.227], [12.393, 13.091, 8.127], [13.071, 5.39, 13.159], [3.045, 6.915, 1.053], [5.991, 4.593, 11.568], [6.294, 12.728, 3.655], [9.391, 10.796, 9.744], [10.157, 3.963, 7.214], [4.933, 12.947, 12.867], [2.731, 9.673, 13.112], [0.177, 2.931, 5.003], [1.525, 8.059, 9.767], [8.982, 6.345, 13.292], [14.649, 2.393, 12.798], [3.989, 12.158, 6.433], [2.429, 12.124, 9.899], [14.708, 5.065, 2.046], [11.429, 3.227, 3.497], [5.086, 10.375, 1.083], [7.788, 3.637, 4.083]], "Te": [[6.185, 3.977, 0.692], [3.393, 1.772, 14.685], [7.609, 9.951, 6.085], [1.094, 14.737, 7.412], [10.574, 2.652, 10.648], [5.32, 14.32, 1.911], [10.489, 2.815, 0.102], [6.422, 12.805, 9.428], [11.717, 7.671, 10.768], [12.59, 14.76, 5.064], [0.523, 10.264, 6.656], [3.519, 1.127, 11.302], [10.251, 6.92, 4.716], [8.987, 12.837, 6.206], [4.372, 5.016, 8.493], [13.19, 10.252, 10.817], [1.126, 6.216, 6.199], [2.462, 5.395, 12.394], [12.856, 6.377, 5.628], [0.455, 3.901, 9.298], [7.983, 6.918, 9.119], [0.851, 13.285, 13.195], [2.73, 2.436, 7.46], [6.935, 7.532, 2.625], [4.921, 1.183, 6.014], [6.88, 2.104, 8.683], [8.728, 13.511, 0.424], [9.785, 14.637, 2.705], [2.77, 2.786, 2.375], [14.122, 7.612, 13.791], [12.668, 11.617, 0.366], [9.384, 10.305, 13.172], [0.023, 0.526, 9.99], [12.79, 12.121, 4.28], [4.265, 5.082, 4.578], [9.997, 1.399, 6.965], [13.839, 1.007, 1.258], [6.921, 7.208, 6.562], [14.378, 9.144, 2.891], [1.689, 13.957, 4.202]]}}, "run_times": ["melt and quench on a learned NEP in LAMMPS, and an anneal on PET-MAD-S 1.6, 6 runs (100 atoms): 1,005 to 1,067 s each on 4 vCPUs (AMD EPYC).", "r²SCAN+rVV10 relaxation in VASP, 6 runs (100 atoms): 582 to 2,028 s each on 16 vCPUs (AMD EPYC, Intel Xeon).", "r²SCAN response to a field in VASP, 4 runs (100 atoms): 1,343 to 4,058 s each on 16 vCPUs (AMD EPYC, Intel Xeon).", "r²SCAN+rVV10 force constants in VASP, 4 runs (100 atoms): 549 to 784 s each on 16 vCPUs (AMD EPYC).", "r²SCAN+rVV10 elastic constants in VASP, 6 runs (100 atoms): 669 to 1,291 s each on 16 vCPUs (AMD EPYC, Intel Xeon).", "HSE06 levels in VASP, 4 runs (100 atoms): 179 to 266 s each on 16 vCPUs (AMD EPYC, Intel Xeon).", "r²SCAN optical spectrum in VASP, 4 runs (100 atoms): 446 to 829 s each on 16 vCPUs (AMD EPYC, Intel Xeon)."]}